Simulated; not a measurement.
{"formula": "Ge3Te4", "space_group": "C2/m", "property": "orbital make-up of the electronic states", "method": {"name": "r²SCAN+rVV10, with Löwdin's projections of the states", "program": "our DFT code", "known_error": "In our tests on 61 crystals, our DFT code and VASP agreed within 0.05 eV on a centre and 1 point on a share nine times in ten, but another choice of orbitals often changes a share by 10 to 60% of itself, and typically moves a centre by 0.1 eV, or by 0.3 for an early metal's d and 0.7 for a metal's p."}, "notes": ["Our DFT code projects the states on free atoms' orbitals, made orthogonal by Löwdin's method, and our own script averages over energy, so counts and shares are approximate.", "A shell's centre is the mean energy of the middle 80% of its filled states, over all its element's atoms, and its marks are the means around their 10% and 90% points. Its count includes its share of the bonds, so a formally empty shell has one too.", "Energies are from the Fermi level, and states are counted down to −17 eV. A shell may have gaps between its marks, so its centre is a mean and needn't be a level. Weight in a distant band can pull a mark far out, and the centre too.", "Densities of states are of both spins, and are converged to about 5%, except beside narrow peaks and in dips. Those at the Fermi level are averaged over about 0.1 eV, so beside a steep edge they take in its tail.", "The rest of the states lies in shells that aren't named, such as most elements' outer s, or in no orbital, as between the atoms.", "These states are calculated without spin–orbit coupling, which would split Te 5p."], "caution": "The crystal's structure or ground state is in some doubt; see the notes after the results.", "values": {"filled_shells": {"Ge 4s": {"electrons_per_atom": 1.7, "centre_eV": -7.78, "lower_mark_eV": -12.2, "upper_mark_eV": -1.7}, "Ge 4p": {"electrons_per_atom": 2.3, "centre_eV": null, "lower_mark_eV": null, "upper_mark_eV": -1.4}, "Te 5s": {"electrons_per_atom": 1.8, "centre_eV": -11.1, "lower_mark_eV": -12.8, "upper_mark_eV": -6.2}, "Te 5p": {"electrons_per_atom": 4.1, "centre_eV": -2.69, "lower_mark_eV": -6.6, "upper_mark_eV": -0.7}}, "states_at_the_fermi_level_per_eV_per_atom": 0.35, "mean_states_per_eV_per_atom_in_ranges_from_the_fermi_level": {"−1.5 to 0 eV": 0.58, "−0.3 to 0 eV": 0.38, "0 to 0.3 eV": 0.36, "0 to 1.5 eV": 0.21}, "shares_at_the_fermi_level_percent": {"Te 5p": 63, "Ge 4s": 21, "Ge 4p": 11, "Te 5s": 2, "the rest": 3}, "states_at_the_fermi_level_per_eV_per_atom_of_its_element": {"Ge 4s": 0.17, "Ge 4p": 0.092, "Te 5s": 0.01, "Te 5p": 0.39}}, "structure": {"cell": {"a": 15.542, "b": 3.969, "c": 7.055, "beta": 117.31}, "sites": [["Ge", "2a", 0, 0, 0], ["Ge", "4i", 0.2523, 0, 0.2259], ["Te", "4i", 0.1224, 0, 0.7858], ["Te", "4i", 0.3742, 0, 0.7051]], "relaxed_in": "r²SCAN+rVV10", "starting_structure": "a calculated one from the Alexandria database"}, "ground_state": {"method": "r²SCAN+rVV10", "program": "our DFT code", "energy_above_hull_meV_per_atom": 65, "magnetic_order": "none"}, "notes_on_the_results": {"notes": ["Part of Ge 4p lies far down, among the s bands, which pull its lower mark down to −11.5 eV, and can pull its centre too, which comes out at −4.30 eV, so neither is given as a value.", "Within 1.5 eV of the Fermi level the density of states, per eV and atom and averaged over about 0.1 eV, is highest (0.82) at −1.20 eV. Within 1.5 eV of the Fermi level it is lowest (0.039) at +1.05 eV.", "The remaining notes are on the crystal's structure and ground state.", "Another structure of this formula, one from Alexandria in space group R-3m, whose strongest bonds, judged by their lengths, form layers, lies 36 meV per atom below the crystal."]}, "run_times": {"this_property": ["Our DFT code, r²SCAN+rVV10 single point with density of states (7 atoms, 486 k-points, 3,179-point k-mesh for the density of states): 63 s on 16 vCPUs (AMD EPYC)."]}}